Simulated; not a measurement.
{"material": "a (101) superlattice of rutile TiO₂ and ZrO₂, with 1 and 3 planes of cations in turn, stress-free", "wanted": "its permittivity, soft modes and gap, as a capacitor's dielectric", "series": ["a (101) superlattice of rutile TiO₂ and another oxide, with 1 and 3 planes of cations in turn, stress-free: that oxide changes", "a (hkl) superlattice of rutile TiO₂ and ZrO₂, with 1 and 3 planes of cations in turn, stress-free: the layers' plane changes", "a (101) superlattice of rutile TiO₂ and ZrO₂, stress-free: the number of planes of each changes"], "method": "Plane-wave PAW DFT in VASP 6.6.1 (a patched build, r10 and r13), at 0 K and without spin, in a neutral periodic cell, Ti₄Zr₁₂O₃₂. It has a cutoff of 600 eV, mostly the GW potentials, a correction for Pulay stress, and 32 k-points, moved a quarter of a step off Γ. The learned potential PET-MAD searched for distortions from 34 shaken starts, and PBEsol relaxed its lowest 2 minima and went on from the lowest. Each functional relaxed the atoms and the lattice itself, and went on downhill wherever a vibration at Γ was unstable, alone or with a strain, whose stiffness was taken from the learned potential. So only distortions with this cell's period were tried. Force constants are by central differences: along all 141 directions in PBEsol, and along the soft and polar ones (21 in r²SCAN+rVV10 and 24 in the LDA) in the others, with PBEsol's between the rest. Optical permittivities and Born charges are by perturbation theory, which VASP doesn't have for meta-GGAs. So each permittivity that is labelled r²SCAN+rVV10 has that functional's structure and forces, but PBEsol's optical part and Born charges on that structure. For fields of 1 MV/cm, the atoms are relaxed at fixed strain under the field's forces on their zero-field Born charges, with the symmetry that the field leaves. Gaps are on a finer mesh through Γ. A hybrid's is for the r²SCAN+rVV10 structure, as PBEsol's gap there plus the hybrid's change from it on a coarse mesh. The dielectric-dependent hybrid is PBE0 with its share of exact exchange set to 1 over PBEsol's mean optical permittivity there. In the LDA the force constants and the relaxations in a field have a real-space grid twice as fine as the structure's, since the force on Zr is sensitive to it.", "definitions": "Permittivities are relative and at fixed strain, for one domain with classical ions at 0 K, and have no part from moving walls, hopping defects or carriers. a, b and c are the conventional axes of the ideal rutile structure, as this cell deforms them. Where it shears them, values along a, b and c are along the three perpendicular directions that lie nearest to them. A mean is a third of the trace. A numerical range is for every force constant being 0.1 eV/Å² stiffer or softer, and a permittivity is given as over a value where a direction that carries a dipole is too flat to resolve. The permittivity between two fields is the change in electric displacement over the change in field, each applied to the relaxed cell. An axis's soft mode is the lowest transverse vibration that gives at least a tenth of the ions' permittivity along it, or else the one that gives most. Where several give about a tenth, a slight change in the forces can change which that is. A negative frequency is an imaginary one. A polar distortion is one that allows a polarisation which the ions on their ideal sites wouldn't, and may be only a dopant's off-centring. Shifts are from the nearest ideal sites, less the anions' mean shift. Their polarisation has no part from the electrons, and includes that of the atoms that move around a dopant or vacancy, which isn't ferroelectricity. Space groups hold within 0.012 Å, and coordinations are Hoppe's effective ones. A cell's framework is the bonds of the cations on Ti's sites, up to 1.3 times each one's mean length. The cell counts as its phase while it keeps most of the ideal framework's bonds, gains few others, and keeps roughly its shape, so it may be tilted, distorted, or rebuilt around a dopant.", "known_errors": ["Against measurements, where the first method is judged by marks that were set beforehand. In these checks alone, a cell with any polar distortion counts as having a 1/ε of 0, since none of the measured crystals is ferroelectric.", "1/ε of rutile, anatase, SnO₂ and GeO₂ at room temperature, in r²SCAN+rVV10, PBEsol and the LDA: 7 values are off by a mean 27%, 31% and 21%, or with signs −23%, −31% and −19% (mark 20%). That misses.", "1/ε of rutile, titanates and BaZrO₃ under 50 K, in r²SCAN+rVV10, PBEsol and the LDA: 6 values are off by a mean 32%, 49% and 31%, or with signs −27%, −49% and −2.7% (mark 20%). That misses.", "1/ε between undoped oxides or their axes, in r²SCAN+rVV10, PBEsol and the LDA: 20 changes are off by 23%, 24% and 26% of their mean size (mark 50%); the sign is right in 20, 20 and 20 of 20 (mark 80%). That passes. Scored again afterwards, with each polar cell's own permittivity: 20 changes are off by 24%, 26% and 26% of their mean size; the sign is right in 20, 19 and 20 of 20.", "SrTiO₃'s permittivity between ±1 MV/cm at room temperature, from a fit that is probably extrapolated, and which of two directions in rutile a field lowers more, in r²SCAN+rVV10, PBEsol and the LDA: 1 value is off by 39%, 54% and 17%, or with signs 39%, 54% and 17% (mark 30%); the sign is right in 1, 1 and 1 of 1 (mark 100%). That misses.", "Undoped oxides' soft modes at room temperature, in r²SCAN+rVV10, PBEsol and the LDA: 11 values are off by a mean 17%, 27% and 15%, or with signs −14%, −27% and −9% (mark 15%). That misses.", "Undoped oxides' lattice constants at room temperature, in r²SCAN+rVV10, PBEsol and the LDA: 12 values are off by a mean 0.2%, 0.3% and 1.2%, or with signs −0.2%, −0.3% and −1.2% (mark 0.5%). That passes.", "Undoped oxides' optical permittivity, which for the first method is PBEsol's on its structure, in r²SCAN+rVV10, PBEsol and the LDA: 7 values are off by a mean 15%, 16% and 15%, or with signs 15%, 16% and 15% (mark 10%). That misses.", "Undoped oxides' gaps, mostly optical ones, in HSE06, the dielectric-dependent hybrid, r²SCAN+rVV10, PBEsol and the LDA: 18 values are off by a mean 8%, 6%, 29%, 42% and 40%, or with signs −2.6%, 3.0%, −29%, −42% and −40% (mark 10%); 11 changes are off by 38%, 20%, 38%, 48% and 43% of their mean size (mark 50%); the sign is right in 10, 11, 10, 9 and 10 of 11 (mark 80%). That passes.", "No superlattice has a check against measurements.", "Undoped rutile TiO₂ is much too soft here. Its permittivity in r²SCAN+rVV10 is about 270 along a and 440 along c, against a measured 90 and 167 at room temperature, and 115 and 251 at 4 K (Samara and Peercy). So it probably turns polar too readily with strain or dopants. In PBEsol even the stress-free crystal distorts, by its vibration at (½, ½, ¼), which the real one doesn't.", "A ferroelectric cell's permittivity is that of one frozen domain. So a dopant or strain that makes it more polar can lower it here, and yet raise it at room temperature, by bringing the Curie point nearer. No such permittivity has a check against measurements.", "A finer k-mesh moved a soft mode's force constant by up to 0.1 eV/Å² in rutile, anatase and SrTiO₃, which is about 3% of a permittivity of 100, and 30% of one of 1,000. Equivalent axes can differ by as much. Four cases were repeated whole on finer meshes, which moved their gaps by under 1%.", "In the first 63 repeats in Quantum ESPRESSO, with other potentials, PBEsol's 1/ε differed by a median 3%. Soft crystals differed more: KTaO₃'s permittivity was about 330 here and 2,500 there, and BaO's 109 and 75.", "The learned potential slightly favours polar forms. Of the first 135 cells that were searched again from another seed, two ended lower, by 1 and 4 meV per formula unit. "], "doubts": ["Some of these results are doubtful; see the notes after them."], "static_permittivity_normal_to_the_layers": {"r²SCAN+rVV10": 42.8, "PBEsol": 45.8, "LDA": 41.4}, "static_permittivity_along_a_b_c": {"r²SCAN+rVV10": [35.5, 41.9, 41.1], "PBEsol": [36.8, 41.9, 43.5], "LDA": [37.4, 45.3, 40.4]}, "mean_static_permittivity": {"r²SCAN+rVV10": 39.5, "PBEsol": 40.7, "LDA": 41.0}, "principal_static_permittivities": {"r²SCAN+rVV10": [33.7, 41.9, 42.9], "PBEsol": [34.4, 41.9, 45.9], "LDA": [36.4, 41.4, 45.3]}, "optical_permittivity_along_a_b_c": {"PBEsol on the r²SCAN+rVV10 structure": [5.26, 5.37, 6.03], "PBEsol": [5.23, 5.33, 6.0], "LDA": [5.31, 5.4, 6.05]}, "normal to the layers": {"static_permittivity's_numerical_range": {"r²SCAN+rVV10": [42.3, 43.3], "PBEsol": [45.1, 46.4], "LDA": [40.9, 41.9]}, "permittivity_between_fields_of_±1_MV_per_cm": {"r²SCAN+rVV10": 42.7, "PBEsol": 45.6, "LDA": 41.3}, "polarisation_gained_in_each_field_uC_per_cm2": {"r²SCAN+rVV10": [3.7, 3.68], "PBEsol": [3.97, 3.93], "LDA": [3.58, 3.56]}, "energy_stored_in_each_field_J_per_cm3": {"r²SCAN+rVV10": [1.84, 1.84], "PBEsol": [1.98, 1.95], "LDA": [1.79, 1.78]}}, "soft_mode_along_a_b_c_per_cm": {"r²SCAN+rVV10": [200, 183, 213], "PBEsol": [195, 178, 204], "LDA": [192, 182, 211]}, "its_share_of_the_ions'_permittivity": {"r²SCAN+rVV10": [0.4, 0.29, 0.16], "PBEsol": [0.44, 0.32, 0.18], "LDA": [0.51, 0.28, 0.11]}, "the_cell's_lowest_and_highest_optical_vibration_per_cm": {"PBEsol": [85, 779]}, "gap_eV": {"r²SCAN+rVV10": 3.06, "PBEsol": 2.71, "LDA": 2.58, "HSE06": 4.27, "dielectric-dependent hybrid": 4.35}, "dielectric-dependent_hybrid's_share_of_exact_exchange": 0.18, "space_group": {"r²SCAN+rVV10": "Pc, with a polar distortion", "PBEsol": "Pc, with a polar distortion", "LDA": "Pc, with a polar distortion"}, "a_b_c_A": {"r²SCAN+rVV10": [4.786, 4.802, 3.186], "PBEsol": [4.791, 4.802, 3.172], "LDA": [4.742, 4.764, 3.155]}, "angles_deg": {"r²SCAN+rVV10": [90.0, 90.3, 90.0], "PBEsol": [90.0, 90.3, 90.0], "LDA": [90.0, 90.2, 90.0]}, "volume_per_formula_unit_A3": {"r²SCAN+rVV10": 36.61, "PBEsol": 36.49, "LDA": 35.63}, "mean_polar_shift_of_Ti_along_a_b_c_A": {"r²SCAN+rVV10": [-0.15, 0.0, 0.076], "PBEsol": [-0.16, 0.0, 0.079], "LDA": [-0.129, 0.0, 0.065]}, "polarisation_of_the_ions'_shifts_by_formal_charges_uC_per_cm2": {"r²SCAN+rVV10": 8.6, "PBEsol": 9.0, "LDA": 7.6}, "what_explains_them_in_r²SCAN+rVV10": {"by_element": {"Ti": {"mean_bond_A": 1.946, "shortest_bond_A": 1.866, "coordination": 5.3, "largest_shift_A": 0.17, "mean_PBEsol_born_charge_along_a_b_c_e": [5.25, 5.73, 5.95]}, "Zr": {"mean_bond_A": 2.097, "shortest_bond_A": 2.075, "coordination": 6.0, "largest_shift_A": 0.1, "mean_PBEsol_born_charge_along_a_b_c_e": [5.59, 5.61, 6.79]}, "O": {"largest_shift_A": 0.16, "mean_PBEsol_born_charge_along_a_b_c_e": [-2.75, -2.82, -3.29]}}, "framework's_bonds": {"ideal": 96, "lost": 0, "new": 0}, "valence_edge": {"over_the_mean_potential_at_the_oxygen_cores_eV": 122.31, "elements'_shares": {"O": 0.99}}, "conduction_edge": {"over_the_mean_potential_at_the_oxygen_cores_eV": 125.36, "elements'_shares": {"Ti": 0.85, "O": 0.08, "Zr": 0.07}}}, "changes": {"from": "rutile TiO₂, stress-free", "1000 over the mean static permittivity": {"r²SCAN+rVV10": 22.2, "PBEsol": 22.4, "LDA": 20.3, "methods_agree_on_the_sign": "yes"}, "the gap, in eV": {"r²SCAN+rVV10": 0.85, "PBEsol": 0.84, "LDA": 0.74, "HSE06": 0.87, "dielectric-dependent hybrid": 1.35, "methods_agree_on_the_sign": "yes"}}, "r²SCAN+rVV10_structure": {"cell_A": [[0.0, 4.802, 0.0], [9.557, 0.0, 6.349], [9.587, 0.0, -6.396]], "fractional_positions": {"Ti": "0.5062 0.9981 0.2376; 0.9938 0.9981 0.9876; 0.5062 0.9981 0.7376; 0.9938 0.9981 0.4876", "Zr": "0.4963 0.2414 0.0024; 0.4963 0.2414 0.5024; 0.0037 0.2414 0.2524; 0.5006 0.5007 0.2507; 0.9994 0.5007 0.0007; 0.5022 0.7597 0.9979; 0.0037 0.2414 0.7524; 0.5006 0.5007 0.7507; 0.9994 0.5007 0.5007; 0.5022 0.7597 0.4979; 0.9978 0.7597 0.2479; 0.9978 0.7597 0.7479", "O": "0.2037 0.0657 0.3403; 0.2963 0.0657 0.0903; 0.6802 0.1635 0.1837; 0.1919 0.3223 0.0773; 0.2037 0.0657 0.8403; 0.2963 0.0657 0.5903; 0.6802 0.1635 0.6837; 0.8198 0.1635 0.4337; 0.1919 0.3223 0.5773; 0.3081 0.3223 0.3273; 0.6900 0.4203 0.4280; 0.8100 0.4203 0.1780; 0.1905 0.5803 0.3239; 0.3095 0.5803 0.0739; 0.6932 0.6787 0.1731; 0.1820 0.8368 0.0685; 0.8198 0.1635 0.9337; 0.3081 0.3223 0.8273; 0.6900 0.4203 0.9280; 0.8100 0.4203 0.6780; 0.1905 0.5803 0.8239; 0.3095 0.5803 0.5739; 0.6932 0.6787 0.6731; 0.8068 0.6787 0.4231; 0.1820 0.8368 0.5685; 0.3180 0.8368 0.3185; 0.7118 0.9325 0.4165; 0.7882 0.9325 0.1665; 0.8068 0.6787 0.9231; 0.3180 0.8368 0.8185; 0.7118 0.9325 0.9165; 0.7882 0.9325 0.6665"}}, "notes_on_the_results": {"doubts": ["In r²SCAN+rVV10, PBEsol and the LDA the cell is polar, so its permittivity may be a frozen ferroelectric's, and far from that at room temperature."]}, "run_times": ["a search with the learned potential PET-MAD (48 atoms): 272 s on 16 vCPUs (AMD EPYC).", "PBEsol relaxation in VASP, 3 runs (48 atoms): 1,629 to 2,426 s each on 32 vCPUs (AMD EPYC).", "PBEsol forces on displaced atoms in VASP, 39 runs (48 atoms): 973 to 2,871 s each on 32 vCPUs (AMD EPYC, Intel Xeon).", "r²SCAN+rVV10 relaxation in VASP, 2 runs (48 atoms): 3,567 to 6,415 s each on 32 vCPUs (AMD EPYC).", "a relaxation in VASP, with no result as it passed its time limit: 7,204 s on 32 vCPUs (Intel Xeon).", "perturbation theory in VASP, with no result as it ran out of memory, 2 runs: 4,037 to 5,533 s each on 32 vCPUs (AMD EPYC).", "PBEsol permittivity and Born charges by perturbation theory in VASP, 2 runs (48 atoms): 18,328 to 28,819 s each on 32 vCPUs (AMD EPYC, Intel Xeon).", "r²SCAN+rVV10 forces on displaced atoms in VASP, 12 runs (48 atoms): 1,840 to 3,196 s each on 32 vCPUs (AMD EPYC, Intel Xeon).", "LDA relaxation in VASP, 2 runs (48 atoms): 755 to 2,474 s each on 32 vCPUs (AMD EPYC, Intel Xeon).", "LDA forces on displaced atoms in VASP, 24 runs (48 atoms): 873 to 1,997 s each on 32 vCPUs (AMD EPYC, Intel Xeon).", "r²SCAN+rVV10 relaxation under constant forces in VASP, 2 runs (48 atoms): 5,084 to 5,759 s each on 32 vCPUs (AMD EPYC, Intel Xeon).", "r²SCAN+rVV10 levels on a fine mesh in VASP (48 atoms): 600 s on 32 vCPUs (AMD EPYC).", "PBEsol relaxation under constant forces in VASP, 2 runs (48 atoms): 1,907 to 1,973 s each on 32 vCPUs (AMD EPYC).", "PBEsol levels on a fine mesh in VASP, 2 runs (48 atoms): 256 to 467 s each on 32 vCPUs (AMD EPYC, Intel Xeon).", "LDA permittivity and Born charges by perturbation theory in VASP (48 atoms): 17,440 s on 32 vCPUs (AMD EPYC).", "LDA relaxation under constant forces in VASP, 2 runs (48 atoms): 1,113 to 1,131 s each on 32 vCPUs (Intel Xeon).", "LDA levels on a fine mesh in VASP (48 atoms): 406 s on 32 vCPUs (AMD EPYC).", "HSE06 single point in VASP (48 atoms): 2,347 s on 32 vCPUs (AMD EPYC).", "dielectric-dependent hybrid single point in VASP (48 atoms): 1,755 s on 32 vCPUs (AMD EPYC)."]}